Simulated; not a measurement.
{"formula": "Ba4Co2Se4I5", "space_group": "I4/m", "property": "Bader charges", "method": {"name": "r²SCAN+rVV10, with Bader's analysis of the density", "program": "our DFT code", "known_error": "In our tests on over 100 crystals, our DFT code's and VASP's mean charges of an element differed by 0.01 e in the median, and by about 0.3 e at most, in perchlorates, where our DFT code's match a calculation with all the electrons."}, "notes": ["Sites are numbered by element in the order of the structure's list, and are given only where an element's atoms differ by 0.05 e or more.", "A range is over the atoms of one site, which the magnetic order or its distortion makes unlike.", "A Bader charge is not an oxidation state: in a salt it's usually smaller, and in an alloy it also counts how the atoms share the space.", "Our own script averages the atoms' charges, and gives any maximum of the density on a bond between two like atoms of a non-metal or metalloid to those atoms.", "The values leave out spin–orbit coupling.", "The remaining notes are on the crystal's structure and ground state.", "Without a U, the gap in r²SCAN+rVV10 of a compound with moments on an open d shell can be several times too narrow.", "r²SCAN+rVV10 can choose the wrong magnetic order, or give one to a crystal that really has none.", "r²SCAN puts the magnetic metals Cr, Fe and Co too low in energy beside many of their compounds, so this crystal's energy above the hull may be too high."], "caution": "The crystal's structure or ground state is in some doubt; see the notes after the results.", "values": {"mean_charges_e": {"Ba": 1.5, "Co": 0.62, "Se": -0.87, "I": -0.75}, "charges_of_unlike_sites_e": {"Co": {"from": 0.58, "to": 0.67}}, "mean_basin_volumes_Å3": {"Ba": 28.1, "Co": 12.3, "Se": 30.8, "I": 49.2}}, "structure": {"cell": {"a": 13.979, "c": 5.18}, "sites": [["Ba", "8h", 0.0619, 0.2446, 0], ["Co", "4d", 0, 0.5, 0.25], ["Se", "8h", 0.1037, 0.592, 0], ["I", "2a", 0, 0, 0], ["I", "8h", 0.2988, 0.3687, 0]], "relaxed_in": "r²SCAN+rVV10", "starting_structure": "a calculated one, made by putting other elements into a structure from the Materials Project or the Crystallography Open Database and relaxing it with the learned potential PET-OMat"}, "ground_state": {"method": "r²SCAN+rVV10", "program": "our DFT code", "energy_above_hull_meV_per_atom": 10, "magnetic_order": "ferrimagnetic"}, "notes_on_the_results": {"notes": ["The remaining notes are on the crystal's structure and ground state.", "In its magnetic order, a distortion shifts atoms by up to 0.02 Å, which is averaged out in the structure that is given."]}, "run_times": {"this_property": ["Our DFT code, r²SCAN+rVV10 single point with Bader charges (15 atoms, 81 k-points, spin-polarised): 2.1 min on 16 vCPUs (Intel Xeon)."]}}